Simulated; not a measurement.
{"what": "The least recoil energy that knocks MoBr₃ off a surface, as in sputtering and in the ion step of plasma atomic layer etching", "surface": "bare Mo(110), then modified (added Br: 12 in the cell, or 14.3 per nm²)", "kick": "It's given to the group MoBr₃, led by its Mo, along the outward normal. All its atoms get the same velocity, whereas a real collision usually hits one. Of a recoil of the Mo alone, only 29% would be the motion of the group as a whole, so its threshold could be quite different.", "series": "Other records change the material, its ending, the modifier, its coverage, the kicked atoms or the angle.", "method": "Born–Oppenheimer molecular dynamics in plane-wave PAW DFT, with r²SCAN in VASP, a cutoff of 400 eV and no dipole correction. It has a shifted 2×2 mesh, Gaussian smearing of 0.2 eV, whose free energy it follows, and the PAW files Br and Mo.", "search": "The kicked atoms are given one common velocity, and the rest start still, at 0 K. Velocity Verlet moves them on VASP's forces, with no thermostat and a time step that keeps each move under about 0.1 Å. As bonds stretch, the electrons are solved again from spin-polarised starts, and a lower state is taken. A trial near the threshold then goes back to about where that state became the lower. The energy that it still gains is added to the outward motion of the kicked atoms and their ligands. A trial ends once the leading atom has turned back, or has come clear, with whatever it carries, by 2.5 Å more than the covalent radii's sum and at least 4 Å, or by 0.8 Å less once it's over the whole slab and pulled by under 0.2 eV/Å. One that does neither in 1.6 ps or 700 steps, or that nears the slab's next image, counts as not leaving. One that is clear counts as leaving if it has energy to spare. That is its kinetic energy along the normal, less the binding that remains and the numerical drift of the total energy, of which a hot molecule, or one with atoms that weren't kicked, is charged only its rise's share. The binding comes from the slab and the fragment calculated apart, each neutral and as it stands. Kicks are tried until one that takes it off and one that doesn't lie within 6%. That assumes that a stronger kick never does less, which can fail where the atom runs into others or can take them with it.", "limits": "This is one site and one direction, and counts only the first flight. What leaves is taken to be neutral, and the electrons stay in their lowest state that was found. Their total spin is free to change, which a real flight may be too quick for, and would then cost more. There are no vibrations, which would spread the threshold, and no spin–orbit coupling, which would lower it for a heavy open-shell atom. It isn't the ion energy at which sputtering begins, since an ion passes on only part of its energy, and that has to be turned outwards.", "check_against_measurements": "Three thresholds in r²SCAN were checked against electron-beam damage. A threshold's largest part is the energy to free an atom, which was checked by 24 elements' cohesive energies, without zero-point or spin–orbit terms. In r²SCAN those are a mean of 0.36 eV (6%) off, and the differences between elements 0.51 eV (25%), of which 94% have the right sign. The three thresholds meet the marks that were set beforehand, but those differences miss theirs, of 20%, so a comparison between elemental solids is rough. Mo's own cohesive energy is 5.70 eV, 16.5% under the measured one (Kittel, 2005). Its bonds to other elements weren't checked.", "slab": "Mo₆₀Br₁₂, over 84 Å². The slab was cut from the bulk crystal, with 5 atomic layers. The lowest 2 are held at the bulk's places. The modified layer is the lowest, in r²SCAN+rVV10 in our DFT code, of those that learned potentials proposed after 19,820 trial structures. A plasma leaves a layer that is less ordered, and often thicker. Its lattice is r²SCAN+rVV10's, from our DFT code. Its free atoms were relaxed in r²SCAN in VASP, to a largest force of 0.03 eV/Å.", "threshold_in_r²SCAN": {"no_threshold": "The search was stopped unfinished, for want of computing time. A kick of 0.1403 eV took the Mo off, as MoBr₄. One of 0.1235 eV didn't."}, "the_kicked_atoms": {"about": "In r²SCAN, before the kick. Bonds are judged by distance, up to 1.25 times the covalent radii's sum, but none is counted between a compound's cations, and only one for an H on a non-metal. Bader's charges scatter by about 0.1 e between like atoms.", "kicked_mass_Da": 335.7, "depth_of_the_Mo_under_the_highest_atom_Å": 1.23, "bonds_to_the_rest_Å": {"Mo–Br": [2.65, 2.75, 2.77]}, "bonds_within_the_group_Å": {"Mo–Br": [2.42, 2.43, 2.48]}, "Bader_charges_e": {"the_kicked_Mo": 1.35, "the_whole_group": 0.13, "mean_of_the_atoms_that_hold_it": {"Br": -0.47}}, "the_slab's_moment_μB": 2.39}, "frozen_removal_energy": {"about": "The energy to take the kicked atoms far away with every atom frozen, theirs and the slab's, as single points on the r²SCAN structure. The slab and the free atoms are each neutral, and each the lowest that a few starting spins led to. The other methods start from r²SCAN's electronic states, and only rVV10 has long-range dispersion. Nothing relaxes, so it's more than a desorption energy.", "eV": {"r²SCAN": 1.68, "r²SCAN+rVV10": 2.22, "PBEsol": 2.1, "RPBE": 0.87}, "the_methods": "agree that it costs energy", "spread_eV": 1.35, "spread_%_of_r²SCAN's": 80.6, "moments_in_r²SCAN_μB": {"free MoBr₃": 3, "the slab that is left": 0.0}}, "trials_in_r²SCAN": [{"kick_eV": 0.1235, "outcome": "the Mo turned back", "after_fs": 413, "steps_calculated": 72, "highest_rise_of_the_group's_centre_Å": 0.3, "drift_of_the_total_energy_%_of_the_kick": -2.4}, {"kick_eV": 0.1403, "outcome": "MoBr₄ leaves", "after_fs": 1379, "steps_calculated": 233, "highest_rise_of_the_group's_centre_Å": 2.31, "kinetic_energy_along_the_normal_eV": 0.32, "binding_that_remains_eV": 0.14, "spare_eV": 0.19, "drift_of_the_total_energy_%_of_the_kick": 1.6}, {"kick_eV": 0.1594, "outcome": "MoBr₄ leaves", "after_fs": 1151, "steps_calculated": 195, "highest_rise_of_the_group's_centre_Å": 2.31, "kinetic_energy_along_the_normal_eV": 0.37, "binding_that_remains_eV": 0.14, "spare_eV": 0.23, "drift_of_the_total_energy_%_of_the_kick": -7.7}, {"kick_eV": 0.2058, "outcome": "MoBr₄ leaves", "after_fs": 965, "steps_calculated": 164, "highest_rise_of_the_group's_centre_Å": 2.54, "kinetic_energy_along_the_normal_eV": 0.39, "binding_that_remains_eV": 0.16, "spare_eV": 0.23, "drift_of_the_total_energy_%_of_the_kick": -1.7}, {"kick_eV": 0.343, "outcome": "MoBr₄ leaves", "after_fs": 743, "steps_calculated": 127, "highest_rise_of_the_group's_centre_Å": 2.4, "kinetic_energy_along_the_normal_eV": 0.51, "binding_that_remains_eV": 0.12, "spare_eV": 0.39, "drift_of_the_total_energy_%_of_the_kick": -5.1}, {"kick_eV": 0.5717, "outcome": "MoBr₄ leaves", "after_fs": 623, "steps_calculated": 107, "highest_rise_of_the_group's_centre_Å": 2.43, "kinetic_energy_along_the_normal_eV": 0.45, "binding_that_remains_eV": 0.17, "spare_eV": 0.28, "drift_of_the_total_energy_%_of_the_kick": -1.7}, {"kick_eV": 0.9528, "outcome": "MoBr₄ leaves", "after_fs": 527, "steps_calculated": 91, "highest_rise_of_the_group's_centre_Å": 2.71, "kinetic_energy_along_the_normal_eV": 0.51, "binding_that_remains_eV": 0.11, "spare_eV": 0.41, "drift_of_the_total_energy_%_of_the_kick": 0.1}, {"kick_eV": 1.588, "outcome": "MoBr₄ leaves", "after_fs": 371, "steps_calculated": 65, "highest_rise_of_the_group's_centre_Å": 2.61, "kinetic_energy_along_the_normal_eV": 0.99, "binding_that_remains_eV": 0.13, "spare_eV": 0.86, "drift_of_the_total_energy_%_of_the_kick": 0.3}, {"kick_eV": 2.646, "outcome": "MoBr₄ leaves", "after_fs": 325, "steps_calculated": 59, "highest_rise_of_the_group's_centre_Å": 3.05, "kinetic_energy_along_the_normal_eV": 1.7, "binding_that_remains_eV": 0.17, "spare_eV": 1.53, "drift_of_the_total_energy_%_of_the_kick": 0.4}], "the_slowest_flight_that_left": {"about": "In r²SCAN, after the kick of 0.1403 eV. The rise, the kinetic energy and the pull are along the normal, for the centre of mass of the kicked atoms with any ligands that hung on them, less any that have broken away. Their moment is that within the PAW spheres, which hold only part of it.", "columns": ["fs", "rise_Å", "kinetic_energy_eV", "the_cell's_potential_energy_eV", "pull_back_eV_per_Å", "moment_μB"], "rows": [[814.58, 0.5, 0.03, 0.02, -0.1, 2.09], [1054.58, 1.0, 0.2, -0.26, -0.35, 1.93], [1186.58, 1.53, 0.32, -0.38, 0.04, 1.86], [1300.58, 2.01, 0.3, -0.36, 0.24, 1.88]], "hardest_pull_eV_per_Å": 0.66, "at_a_rise_of_Å": 0.23, "as_MoBr₄_comes_clear": {"angle_from_the_normal_deg": 20, "kinetic_energy_of_its_sideways_motion_eV": 0.04, "kinetic_energy_of_its_rotation_and_vibration_eV": 0.04, "kinetic_energy_of_the_slab_eV": 0.03, "largest_move_of_an_atom_of_the_slab_Å": 0.69}}, "tests_of_the_method": {"The frozen removal energy in r²SCAN on a shifted 4×4 mesh": {"eV": 1.67, "difference_eV": -0.01, "difference_%": -0.4}}, "structure": {"about": "In Å, with atoms counted from 0.", "cell": [[10.428, 0.0, 0.0], [-3.792, 8.044, 0.0], [0.0, 0.0, 28.2]], "symbols": ["Mo", "Mo", "Mo", "Mo", "Mo", "Mo", "Mo", "Mo", "Mo", "Mo", "Mo", "Mo", "Mo", "Mo", "Mo", "Mo", "Mo", "Mo", "Mo", "Mo", "Mo", "Mo", "Mo", "Mo", "Mo", "Mo", "Mo", "Mo", "Mo", "Mo", "Mo", "Mo", "Mo", "Mo", "Mo", "Mo", "Mo", "Mo", "Mo", "Mo", "Mo", "Mo", "Mo", "Mo", "Mo", "Mo", "Mo", "Mo", "Mo", "Mo", "Mo", "Mo", "Mo", "Mo", "Mo", "Mo", "Mo", "Mo", "Mo", "Mo", "Br", "Br", "Br", "Br", "Br", "Br", "Br", "Br", "Br", "Br", "Br", "Br"], "positions": [[-0.474, 4.692, 2.0], [0.0, 7.373, 2.0], [1.422, 0.67, 2.0], [1.896, 3.352, 2.0], [2.37, 6.033, 2.0], [4.266, 2.011, 2.0], [4.74, 4.692, 2.0], [5.214, 7.373, 2.0], [6.636, 0.67, 2.0], [7.11, 3.352, 2.0], [-2.844, 6.033, 2.0], [-0.948, 2.011, 2.0], [0.948, 5.362, 4.223], [5.214, 0.0, 4.223], [2.844, 1.341, 4.223], [3.318, 4.022, 4.223], [3.792, 6.703, 4.223], [5.688, 2.681, 4.223], [6.162, 5.362, 4.223], [0.0, 0.0, 4.223], [8.058, 1.341, 4.223], [-1.896, 4.022, 4.223], [-1.422, 6.703, 4.223], [0.474, 2.681, 4.223], [2.377, 6.019, 6.443], [6.623, 0.663, 6.466], [4.258, 2.025, 6.444], [4.747, 4.698, 6.423], [5.21, 7.377, 6.465], [7.112, 3.349, 6.464], [-2.827, 6.042, 6.469], [1.415, 0.68, 6.451], [-0.955, 2.01, 6.417], [-0.472, 4.684, 6.455], [-0.001, 7.373, 6.435], [1.895, 3.351, 6.461], [3.786, 6.688, 8.663], [8.083, 1.356, 8.703], [5.672, 2.683, 8.656], [6.156, 5.356, 8.682], [-0.011, 0.006, 8.644], [-1.898, 4.013, 8.65], [-1.439, 6.703, 8.698], [2.85, 1.328, 8.658], [0.492, 2.686, 8.712], [0.935, 5.375, 8.66], [5.25, 0.015, 8.645], [3.314, 4.026, 8.698], [5.203, 7.338, 10.827], [-0.893, 2.041, 10.846], [7.07, 3.361, 10.848], [-2.904, 6.011, 10.752], [1.394, 0.731, 10.909], [-0.428, 4.63, 10.884], [-6.783, 9.088, 15.077], [4.196, 1.959, 10.783], [1.919, 3.361, 10.871], [2.27, 6.024, 10.798], [6.741, 0.726, 10.81], [4.726, 4.661, 10.875], [-8.94, 8.063, 15.754], [-3.479, 7.416, 12.838], [4.686, 4.664, 13.48], [-5.353, 7.562, 16.307], [-4.683, 10.082, 13.801], [1.213, 4.789, 12.973], [0.25, 7.496, 11.762], [-8.133, 10.13, 12.925], [8.253, 4.66, 12.818], [-7.066, 11.159, 16.306], [-6.842, 7.373, 12.904], [2.576, 1.911, 12.972]], "held_atoms": [0, 1, 2, 3, 4, 5, 6, 7, 8, 9, 10, 11, 12, 13, 14, 15, 16, 17, 18, 19, 20, 21, 22, 23], "kicked_atoms": [54, 60, 63, 69], "direction_of_the_kick": [0, 0, 1], "moves_of_over_0.2_Å_by_the_end_of_the_trial_at_0.1403_eV": {"Mo 54": [-0.67, -0.04, 2.75], "Mo 55": [0.07, 0.14, 0.15], "Br 60": [0.18, -0.54, 0.78], "Br 61": [-0.18, 0.15, 0.19], "Br 63": [-1.54, 0.6, 3.66], "Br 64": [-0.97, -0.62, 2.51], "Br 66": [-0.6, -0.31, 0.15], "Br 68": [0.0, -0.22, 0.14], "Br 69": [-1.61, -0.12, 1.97]}}, "run_times": ["r²SCAN relaxation in VASP (72 atoms): 2,598 s on 32 vCPUs (AMD EPYC).", "single point in VASP (r²SCAN), 12 runs (67 to 72 atoms): 473 to 6,334 s each on 32 vCPUs (AMD EPYC, Intel Xeon).", "single points of a free atom or molecule in VASP, in several spin states (r²SCAN), 9 runs (4 to 5 atoms): 298 to 680 s each on 16 vCPUs (AMD EPYC, Intel Xeon).", "a leg of a r²SCAN trajectory in VASP, 23 runs (72 atoms): 1,663 to 9,154 s each on 32 vCPUs (AMD EPYC, Intel Xeon).", "single points in VASP (r²SCAN, r²SCAN+rVV10, PBEsol, RPBE), 2 runs (68 to 72 atoms): 572 to 1,476 s each on 32 vCPUs (Intel Xeon).", "single points of a free atom or molecule in VASP, in several spin states (r²SCAN, r²SCAN+rVV10, PBEsol, RPBE) (4 atoms): 381 s on 16 vCPUs (AMD EPYC).", "r²SCAN single point in VASP, with Bader's charges by critic2 (72 atoms): 801 s on 32 vCPUs (Intel Xeon)."]}